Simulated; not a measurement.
{"formula": "BaCoGe", "space_group": "C2/m", "property": "magnetic ground state among collinear orders", "method": {"name": "r²SCAN", "program": "dft", "known_error": "On metals of V to Ni other than oxides and halides in our tests, it told rightly whether a magnet has a net moment or is an antiferromagnet in 82 of 96, made strong magnets' net moments 14% too large on average, and gave moments to 13 of 22 that have no magnetic order. Its competing phases and elements may have used any of our builds. Put on one zero, their energies agreed within 0.13 meV per atom in nine of ten, but about one magnetic run in fifty ended in another state."}, "notes": ["The moments are spins alone, and a site's is that within a sphere whose radius is about 0.4 of its atom's shortest bond.", "r²SCAN puts the magnetic metals Cr, Fe and Co too low in energy beside many of their compounds, so one that has been made can seem unstable, most of all where that element is among its competing phases.", "Plain r²SCAN's moments in the antiferromagnetic metals that we tested were about right where the measured ones are large, but 1 to 2 μB too high where those are about 2 μB or less. Plain r²SCAN also gives moments, small or large, to many metals that have no magnetic order."], "caution": "Some of these results are doubtful; see the notes after them.", "structure": {"cell": {"a": 12.675, "b": 4.242, "c": 5.978, "beta": 104.43}, "sites": [["Ba", "4i", 0.102, 0, 0.3109], ["Co", "4i", 0.2064, 0, 0.8929], ["Ge", "4i", 0.3672, 0, 0.1897]], "relaxed_in": "r²SCAN", "starting_structure": "a calculated one from the Alexandria database"}, "values": {"magnetic_order": "antiferromagnetic", "kind_of_order_is_decided_in_this_method": true, "net_moment_μB_per_formula_unit": 0.0, "site_moments_μB": {"Co": [1.4, -1.4]}, "list_of_orders": [{"order": "the ground state's order (spins opposed in half of the Co–Co pairs at 2.47 Å, 2/3 at 5.66 Å, none at 6.08 Å and none at 7.04 Å)", "energy_meV_per_magnetic_atom": -14.6}, {"order": "spins opposed in half of the Co–Co pairs at 2.47 Å, 1/3 at 5.66 Å, all at 6.08 Å and all at 7.04 Å", "energy_meV_per_magnetic_atom": -11.2}, {"order": "spins opposed in half of the Co–Co pairs at 2.47 Å, 2/3 at 5.66 Å, none at 6.08 Å and 1/3 at 7.04 Å", "energy_meV_per_magnetic_atom": -9.8}, {"order": "spins opposed in half of the Co–Co pairs at 2.47 Å, 2/3 at 5.66 Å, all at 6.08 Å and 1/3 at 7.04 Å", "energy_meV_per_magnetic_atom": -9.0}, {"order": "parallel spins", "energy_meV_per_magnetic_atom": 0}, {"order": "spins opposed in all of the Co–Co pairs at 2.47 Å, 1/3 at 5.66 Å, all at 6.08 Å and all at 7.04 Å", "energy_meV_per_magnetic_atom": 101}]}, "ground_state": {"method": "r²SCAN", "program": "dft", "energy_above_hull_meV_per_atom": 124}, "notes_on_the_results": {"notes": ["By their coarse meshes of k-points, the list's energies can be several meV off.", "Spins are opposed in half of the Co–Co pairs at 2.58 Å. The spins form (110) layers 1.6 to 2.4 Å apart, two up and two down.", "This is the lowest state found from 15 collinear starts. The list's distances and energies, per Co, are from rougher runs with fewer k-points, on the structure relaxed from parallel spins. With the two compared states relaxed and with the full k-points, this state lies 37 meV per Co below parallel spins. The list leaves out further states, from −8.1 up.", "By our own fit to the orders' energies, the couplings compete. So a non-collinear order, which this search leaves out, is likely to be lower.", "In its magnetic order, a distortion strains the crystal by up to 0.3%, which is averaged out in the structure that is given."]}}